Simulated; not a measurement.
{"formula": "Y4Ir3Ga", "space_group": "Pmm2", "property": "optical response and colour of a metal", "method": {"name": "r²SCAN", "program": "dft", "known_error": "In our tests on 21 metals, its reflectance near 633 nm missed the measured one by 4 percentage points in the median, but by 19 to 28 in copper, TiN and AuAl₂, and in an earlier test by 38 in VN."}, "notes": ["The spectrum is that of independent particles, without local fields or spin–orbit coupling. The free electrons' damping isn't calculated, but taken as 0.1 eV. The transitions between bands are smeared by 0.1 eV, and their lifetimes, which would smooth peaks and dips, are left out.", "A reflectance is a flat surface's at normal incidence, and the colour is that of its mirror reflection in daylight. They and ε are means over polarisations. The film is free-standing and has that mean ε, and the sunlight is AM1.5G. The sphere is far smaller than the wavelength, and a value for a range is a mean over photon energy.", "The lowest plasmon is taken as the first energy at which ε₁ rises through zero with an ε₂ under 2, or under 5 if that zero is sharp. The strongest peak of energy loss can lie far higher. Over 8 eV ε₁ often grazes zero, so the plasmon can be many eV wide, and another zero could have counted. Its energy hasn't been tested against measurement."], "values": {"unscreened_plasma_energy_of_free_electrons_eV": 2.71, "least_unscreened_plasma_energy_over_polarisations_eV": 1.58, "polarisation_of_plasmon_and_onset": "along a", "lowest_plasmon_eV": 12.87, "interband_onset_eV": null, "reflectance_percent": {"450 nm": 55, "550 nm": 56, "633 nm": 58, "650 nm": 58}, "permittivity_at_633_nm": {"ε1": -2.9, "ε2": 23}, "interband_ε2": {"0.5 eV": 56, "0.75 eV": 56, "1 eV": 40, "1.25 eV": 38, "1.5 eV": 32, "2 eV": 22, "3 eV": 13, "5 eV": 6.2}, "plasmonic_quality_−ε1/ε2_at_633_nm": 0.13, "colour_CIELAB": {"L*": 80, "a*": 0, "b*": 2, "C*": 2}, "sunlight_absorbed_by_an_opaque_piece_percent": 40, "daylight_through_a_10_nm_film_percent": 22, "width_of_hyperbolic_range_eV": 0.0, "absorption_of_a_small_sphere_in_water_um2_per_um3": {"400 to 700 nm": 15, "700 to 1350 nm": 4.2}, "mean_interband_ε2_from_800_to_2500_nm": 44}, "structure": {"cell": {"a": 3.921, "b": 4.241, "c": 10.588}, "sites": [["Y", "1a", 0, 0, 0], ["Y", "1b", 0, 0.5, 0.2988], ["Y", "1c", 0.5, 0, 0.5048], ["Y", "1d", 0.5, 0.5, 0.7801], ["Ir", "1a", 0, 0, 0.7295], ["Ir", "1b", 0, 0.5, 0.5677], ["Ir", "1c", 0.5, 0, 0.2133], ["Ga", "1d", 0.5, 0.5, 0.0802]], "relaxed_in": "r²SCAN", "starting_structure": "a calculated one from the Alexandria database"}, "ground_state": {"method": "r²SCAN", "program": "dft", "energy_above_hull_meV_per_atom": 68, "magnetic_order": "none"}, "notes_on_the_results": {"notes": ["The free electrons' plasma energy is 2.71 eV (3.2 along a, 3.1 along b and 1.6 along c). The plasmon is given for light polarised along a, where the crystal conducts best. That polarisation's ε₁ first rises through zero at 0.59 eV, but with an ε₂ of 49 that is too damped to count as a plasmon. The lowest zero that is sharp, or has little loss, is the plasmon at 12.87 eV.", "For light polarised along a, the ε₂ of the transitions between bands is already over 1 at 0.3 eV, the lowest energy that is looked at, so no onset is given. A clear window, in which it stays under 1 just above the plasmon, is looked for only where the plasmon lies under 5 eV.", "At 633 nm, by axis, ε is −0.62 + 22i along a, −8.8 + 25i along b and 0.74 + 21i along c. Depending on the polarisation, it reflects 56% along a, 65% along b and 54% along c, a contrast of 11 points.", "The absorption of a small sphere of it in water has no strong, clear peak between 0.5 and 5 eV, but rises to 79 μm² per μm³ by 5 eV. The sphere's plasmon needs ε₁ near −3.5 and a small ε₂.", "From 0.69 eV to 2.57 eV, ε₁ is negative for one polarisation and positive for another, and that is the widest of several such stretches. But to count as hyperbolic it has to be larger in size than ε₂ in both, and no such range is 0.05 eV wide. Within that stretch it comes nearest at 0.88 eV, where ε is 9.8 + 43i along a, −21 + 59i along b and 20 + 37i along c."]}, "run_times": {"this_property": ["r²SCAN single point with independent-particle optics (8 atoms, 336 k-points, 168-point k-mesh for the optics, 142 bands, k·p interpolation between the k-points): 1.8 min on 4 vCPUs (AMD EPYC)."]}}